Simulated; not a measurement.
{"material": "amorphous Ge₁₅Te₈₅", "family": "selector and phase-change alloys", "design": {"base": "Te", "second": "Ge", "second_percent": 15, "third": null, "third_percent": 0, "fourth": null, "fourth_percent": 0}, "nominal_atomic_percent": {"Ge": 15.0, "Te": 85.0}, "method": "One cell of this glass, which learned potentials quenched from the melt and DFT then relaxed. One cell's values scatter about the glass's. The melts were cooled under a load, which was chosen to bring six trial glasses near their measured densities. So fast a quench leaves more disorder than a real glass has, and the composition may really crystallise or unmix. The cells were relaxed in r²SCAN+rVV10 at one k-point, without spin, first by VASP and then more tightly by our DFT code, which moved this cell's atoms by up to 0.94 Å. The density, the neighbours, the spectrum and HSE06's levels are our DFT code's, of the cells as it left them. The moduli, the formation energy and any dielectric constant are VASP's, of the cells as VASP had left them. A cell counts as relaxed if no force is over 0.15 eV/Å. A learned potential proposes how the ions follow a strain or a field, and directions in which it slides are pinned. That can leave one cell's modulus a fifth too high. The moduli are Voigt's averages, an upper bound. Neighbours are counted within 0.4 Å of the sum of their covalent radii but not across four-membered rings, and their means are over the atoms. The mean bond length averages each kind of bond's median. The formation energy is from the elements' crystals and molecules, whose runs had their own cutoff and k-meshes, with no correction. The electrons' responses are plain r²SCAN's. The spectrum is our DFT code's, of independent electrons on a 2×2×2 mesh, with the empty bands raised by HSE06's shift. Tauc's line is fitted where α is 100,000 to 400,000 per cm. The index is at 1550 nm, from that spectrum alone. The index leaves out the defects' absorption, below the Tauc gap or under 0.25 eV in r²SCAN. A nearly gapless cell's index can be a fifth from the others'. In plain r²SCAN this cell's gap is 0.27 eV at Γ, but 0.08 eV on the spectrum's mesh, so a gap at Γ overstates its band gap.", "check_against_measurements": {"summary": "Against measurements on chalcogenide films and glasses, this method's mean error, and its root-mean-square error in a change, were: density 3% low and 4% (32 cases, and 1 with no value); Young's modulus 14% low and 20% (32 cases); index 7% high and 11% (18 cases); dielectric constant κ 4% high and 24% (8 cases, and 2 with no value); Tauc gap 22% low and 29% (27 cases). Over amorphous materials of all sorts, they were 1% high and 2% for 50 bond lengths, and 1% high and 13% for 53 coordination numbers. Between like materials the Tauc gap did no better than predicting no change. There were too few cases to judge dielectric constant κ. No formation energy or thermal conductivity was compared. The check didn't have our DFT code's relaxation, spectra and levels, so the errors with those are untested.", "properties": {"density": {"bar": "met", "least_change_taken_as_resolved": "10%"}, "Young's modulus": {"bar": "missed, with an error in a change of 20%, against a bar of 13% and 44% for predicting no change", "least_change_taken_as_resolved": "22%"}, "refractive index": {"bar": "missed, with an error in a change of 11%, against a bar of 3.5% and 22% for predicting no change", "least_change_taken_as_resolved": "13%"}, "mean bond length": {"bar": "missed, with an error in a change of 2.7% among films, against a bar of 2% and 22% for predicting no change", "least_change_taken_as_resolved": "4%"}, "mean coordination number": {"bar": "missed, with an error in a change of 13% (15% among films), against a bar of 10% and 69% for predicting no change", "least_change_taken_as_resolved": "17%"}}, "failed": {"Tauc gap, between like materials": "an error in a change of 29%, against a bar of 9% and 24% for predicting no change"}}, "atoms_in_the_cell": {"Ge": 15, "Te": 85}, "density_g_per_cm3": 5.501, "youngs_modulus_gpa": null, "mean_coordination": 2.32, "mean_bond_length_angstrom": 2.719, "formation_energy_ev_per_atom": 0.089, "refractive_index": 4.179, "tauc_gap_ev": 0.652, "bulk_modulus_gpa": null, "shear_modulus_gpa": null, "hse06_gap_between_levels_at_gamma_ev": 0.432, "failures": ["It gave no response to a field. As VASP had left it, its gap in r²SCAN is under 0.25 eV, which is too narrow for a finite field."], "structure_from_the_learned_potential": {"cubic_cell_side_angstrom": 15.216, "positions_angstrom": {"Ge": [[2.649, 3.785, 13.113], [9.335, 8.103, 11.619], [7.514, 11.305, 12.062], [2.805, 10.591, 10.267], [5.963, 8.622, 3.387], [1.438, 10.591, 13.937], [7.605, 5.031, 10.135], [14.067, 5.488, 6.352], [9.846, 3.482, 3.8], [7.146, 12.124, 0.417], [2.392, 8.203, 1.646], [15.212, 13.392, 14.634], [2.65, 4.753, 1.997], [0.352, 5.995, 9.986], [5.745, 2.157, 9.758]], "Te": [[5.334, 12.609, 12.581], [1.182, 5.427, 7.556], [4.274, 8.096, 6.571], [14.75, 11.384, 4.962], [2.564, 1.39, 11.754], [14.482, 14.927, 9.53], [14.391, 3.812, 4.393], [10.358, 5.903, 4.441], [6.263, 9.791, 5.685], [8.256, 3.273, 1.665], [6.833, 8.746, 12.064], [6.363, 14.606, 0.322], [10.915, 10.156, 11.086], [9.151, 11.517, 14.084], [0.485, 15.082, 3.281], [11.487, 4.973, 1.222], [6.735, 5.599, 1.397], [9.794, 14.975, 5.217], [12.048, 2.818, 14.772], [10.004, 9.187, 6.27], [2.388, 1.258, 0.452], [10.138, 3.139, 12.654], [8.863, 14.562, 11.728], [8.138, 13.282, 6.792], [8.186, 5.434, 6.406], [14.448, 6.036, 13.587], [8.492, 2.602, 10.001], [2.725, 3.229, 4.526], [1.464, 6.789, 3.611], [8.058, 11.636, 2.792], [5.184, 2.245, 3.696], [11.327, 10.996, 4.713], [2.742, 5.53, 10.956], [14.069, 5.901, 2.09], [8.915, 11.67, 9.861], [2.339, 2.904, 9.343], [9.427, 6.747, 9.423], [12.625, 8.184, 13.734], [5.775, 4.874, 8.306], [1.865, 12.979, 10.781], [11.662, 1.589, 3.4], [5.153, 10.71, 14.764], [14.753, 8.515, 10.125], [0.501, 3.469, 0.907], [12.209, 0.923, 10.458], [14.538, 11.618, 12.803], [12.14, 4.859, 8.029], [14.782, 0.492, 13.575], [13.767, 13.214, 1.621], [14.504, 1.836, 6.512], [12.317, 8.668, 7.892], [13.93, 14.039, 5.38], [8.661, 2.636, 6.063], [10.247, 0.761, 1.104], [3.468, 6.518, 0.022], [5.512, 8.192, 9.181], [2.854, 9.031, 12.396], [4.637, 2.821, 0.896], [12.012, 9.306, 2.52], [6.728, 5.431, 12.58], [11.66, 13.166, 7.334], [5.216, 2.978, 12.444], [2.529, 12.744, 14.979], [10.195, 6.915, 13.791], [6.191, 14.574, 10.293], [3.666, 13.954, 8.904], [3.911, 10.055, 2.633], [0.278, 9.284, 0.631], [5.691, 13.876, 5.722], [2.767, 13.62, 3.733], [2.042, 12.073, 5.917], [11.692, 2.335, 7.063], [2.365, 1.23, 6.767], [13.668, 4.755, 11.286], [13.947, 8.029, 5.749], [7.963, 14.89, 2.753], [12.203, 14.796, 12.882], [13.539, 12.346, 9.159], [8.351, 1.174, 13.711], [11.871, 11.283, 0.664], [8.135, 8.906, 2.038], [5.378, 1.265, 6.697], [1.49, 9.322, 8.381], [5.095, 10.957, 9.093], [5.385, 6.111, 3.787]]}}, "structure_relaxed_by_dft": {"cubic_cell_side_angstrom": 15.33, "positions_angstrom": {"Ge": [[3.187, 3.545, 13.859], [9.425, 8.425, 11.676], [7.729, 11.804, 12.049], [2.803, 10.611, 10.079], [6.25, 8.652, 3.282], [1.653, 10.581, 13.782], [7.58, 5.333, 10.148], [14.002, 5.245, 6.649], [10.512, 3.986, 2.888], [7.277, 12.019, 0.386], [2.561, 8.314, 1.525], [0.067, 13.399, 14.356], [2.892, 4.69, 2.15], [0.153, 5.989, 10.225], [5.77, 2.579, 10.001]], "Te": [[5.413, 12.93, 12.419], [0.987, 5.138, 7.914], [4.332, 8.002, 6.486], [14.859, 11.35, 4.9], [2.831, 1.185, 12.498], [14.572, 15.035, 9.62], [14.364, 3.522, 4.72], [10.623, 6.009, 4.489], [6.0, 9.985, 5.502], [8.15, 3.227, 2.04], [6.952, 9.279, 12.016], [6.224, 14.405, 0.466], [11.053, 10.431, 11.122], [9.335, 11.896, 14.121], [0.944, 0.307, 3.15], [11.912, 5.224, 1.027], [6.625, 5.383, 1.23], [9.68, 14.932, 5.326], [12.335, 2.9, 14.909], [9.941, 9.045, 6.409], [1.907, 0.875, 0.657], [10.256, 3.216, 13.118], [8.783, 15.211, 11.979], [7.998, 13.179, 6.659], [8.545, 5.416, 6.277], [14.476, 6.344, 13.659], [8.499, 2.921, 10.233], [2.454, 3.361, 4.933], [1.654, 7.376, 3.76], [8.298, 11.552, 2.769], [5.254, 2.894, 4.922], [11.327, 10.805, 4.813], [2.471, 5.424, 11.38], [14.719, 6.288, 2.388], [9.11, 11.954, 9.831], [2.23, 2.856, 10.266], [9.411, 7.052, 9.475], [12.655, 8.474, 13.684], [5.637, 4.887, 8.51], [1.844, 13.004, 10.71], [11.716, 1.621, 3.323], [5.666, 10.08, 14.854], [14.82, 8.559, 10.232], [0.46, 3.949, 1.203], [12.116, 0.617, 10.469], [14.784, 11.482, 12.654], [11.957, 4.645, 8.234], [14.97, 0.419, 13.283], [13.886, 13.408, 1.194], [14.571, 1.613, 6.809], [12.276, 8.633, 7.969], [13.364, 13.614, 4.763], [8.801, 2.724, 5.987], [10.287, 0.038, 1.549], [3.625, 6.482, 0.054], [5.454, 8.321, 9.044], [3.055, 9.047, 12.205], [4.206, 2.524, 0.992], [12.357, 9.383, 2.579], [6.59, 5.944, 12.541], [11.879, 13.358, 7.178], [5.742, 3.31, 12.742], [2.6, 12.853, 14.771], [10.235, 7.158, 13.806], [6.085, 14.808, 10.485], [3.624, 14.154, 8.954], [4.351, 10.236, 2.083], [0.47, 9.323, 0.39], [5.61, 13.765, 5.355], [2.697, 13.473, 3.477], [1.874, 12.438, 5.862], [11.271, 2.171, 7.337], [2.06, 1.233, 6.833], [13.582, 4.809, 11.581], [13.887, 7.773, 5.908], [7.814, 14.799, 2.862], [12.3, 14.849, 13.044], [13.899, 12.454, 8.794], [8.423, 1.385, 14.195], [11.99, 11.434, 0.774], [8.505, 8.834, 2.086], [5.307, 0.857, 6.735], [1.33, 9.297, 8.352], [5.058, 11.088, 8.858], [5.504, 6.208, 3.701]]}}, "structure_as_vasp_had_left_it": {"cubic_cell_side_angstrom": 15.272, "positions_angstrom": {"Ge": [[2.943, 3.591, 13.624], [9.341, 8.372, 11.718], [7.591, 11.706, 12.086], [2.772, 10.587, 10.17], [6.149, 8.585, 3.387], [1.584, 10.562, 13.819], [7.596, 5.282, 10.008], [14.041, 5.421, 6.535], [10.415, 3.833, 3.121], [7.173, 12.042, 0.527], [2.44, 8.224, 1.542], [0.022, 13.386, 14.327], [2.842, 4.648, 2.057], [0.18, 5.944, 10.169], [5.764, 2.516, 9.842]], "Te": [[5.29, 12.881, 12.454], [1.07, 5.229, 7.823], [4.26, 8.045, 6.573], [15.106, 11.345, 4.497], [2.67, 1.198, 12.268], [14.423, 14.801, 9.504], [14.458, 3.722, 4.593], [10.676, 6.095, 4.371], [6.138, 9.873, 5.642], [8.181, 3.231, 1.747], [6.85, 9.167, 12.103], [6.123, 14.41, 0.613], [10.993, 10.377, 11.227], [9.2, 11.866, 14.167], [0.602, 0.065, 3.334], [11.822, 4.936, 1.085], [6.734, 5.533, 1.33], [9.768, 15.027, 5.317], [12.12, 2.523, 14.908], [10.075, 9.332, 6.311], [2.087, 0.927, 0.689], [10.144, 3.179, 12.965], [8.749, 14.971, 11.796], [8.198, 13.213, 6.842], [8.575, 5.617, 6.165], [14.349, 6.054, 13.655], [8.487, 2.842, 10.118], [2.644, 3.23, 4.77], [1.599, 7.102, 3.703], [8.214, 11.547, 2.893], [5.221, 2.216, 4.241], [11.525, 11.104, 4.78], [2.522, 5.335, 11.254], [14.49, 6.034, 2.222], [9.052, 11.873, 9.899], [2.188, 2.798, 9.952], [9.393, 7.093, 9.443], [12.601, 8.265, 13.797], [5.64, 4.834, 8.357], [1.754, 12.978, 10.733], [11.763, 1.509, 3.454], [5.538, 10.104, 14.991], [14.758, 8.498, 10.274], [0.479, 3.656, 1.093], [12.086, 0.714, 10.366], [14.662, 11.446, 12.66], [11.996, 4.806, 8.111], [14.923, 0.484, 13.283], [13.804, 13.398, 1.216], [14.562, 1.755, 6.67], [12.307, 8.75, 7.945], [14.111, 13.861, 5.076], [8.785, 2.913, 5.869], [10.088, 0.549, 1.4], [3.508, 6.434, 0.003], [5.386, 8.281, 9.148], [3.001, 8.999, 12.291], [4.317, 2.585, 0.799], [12.245, 9.407, 2.524], [6.547, 5.833, 12.4], [11.647, 13.151, 7.211], [5.541, 3.258, 12.574], [2.554, 12.846, 14.772], [10.133, 7.041, 13.82], [5.984, 14.756, 10.455], [3.517, 14.084, 8.924], [4.197, 10.157, 2.242], [0.367, 9.339, 0.485], [5.68, 13.594, 5.686], [2.872, 13.735, 3.489], [2.254, 12.111, 5.613], [11.286, 2.346, 7.156], [2.087, 1.242, 6.844], [13.528, 4.687, 11.435], [13.997, 7.976, 5.89], [7.838, 14.806, 2.97], [12.189, 14.91, 12.943], [13.536, 12.196, 8.977], [8.312, 1.327, 13.932], [11.894, 11.42, 0.702], [8.407, 8.825, 2.183], [5.396, 0.891, 6.685], [1.346, 9.271, 8.406], [5.013, 11.058, 8.931], [5.403, 6.13, 3.75]]}}, "notes_on_the_results": {"why_null": "Values of youngs_modulus_gpa, bulk_modulus_gpa and shear_modulus_gpa that aren't known to be sound are left out."}, "run_times": ["melt and quench on a learned NEP in LAMMPS, and an anneal on PET-MAD-S 1.6, 6 runs (100 atoms): 1,065 to 1,109 s each on 4 vCPUs (AMD EPYC).", "r²SCAN+rVV10 relaxation in our DFT code, 6 runs (100 atoms): 65 to 520 s each on 8 vCPUs (AMD EPYC, Intel Xeon).", "r²SCAN optical spectrum and HSE06 levels in our DFT code, 6 runs (100 atoms): 127 to 202 s each on 16 vCPUs (AMD EPYC, Intel Xeon)."]}